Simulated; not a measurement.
{"formula": "SrV3O7", "space_group": "Pnma", "property": "lattice thermal conductivity", "of": {"temperature_K": 300}, "method": {"name": "the phonons' Boltzmann equation with three-phonon, four-phonon and isotope scattering but none by spins, and wave-like tunnelling between branches, on forces from r²SCAN+U", "program": "The DFT code, phono3py 4.13 and FourPhonon 1.3, with our own scripts for the force constants", "known_error": "In our test of r²SCAN near 300 K on 44 crystals that are bonded in three dimensions, it lay typically 13% above single crystals' measured values and 50% above polycrystals', and one in ten was off by a factor of 2. None of those was a metal or a magnet, or held hydrogen."}, "notes": ["The conductivity is a mean over directions, for the perfect lattice as it is at 0 K, whether or not that survives to this temperature.", "The force constants were fitted to the forces in 36 randomly displaced supercells, with Born charges found by perturbation theory with PBEsol+U, on the crystal as relaxed in that, with a U of 2.4 eV on V.", "The forces are those of the antiferromagnetic state that was calculated, at 0 K. Heat that the spins carry is left out, and so is their scattering of phonons. That scattering would lower the lattice's part, above all where the spins are disordered. In our test at 300 K, MnF₂, MnO and MnTe, and NiO and Fe₂O₃ with a U, came out at 0.7 to 1.4 times their measured conductivities, but Cr₂O₃ at 3.4 times.", "The strongest bonds set the cubic forces' share, which says little of a loosely held atom.", "The carriers' medians are weighted by the heat that each mode carries, and that of the free path needn't be the product of the other two. These medians follow whichever modes still carry the heat, so more scattering can raise them.", "The carriers' speed along a direction is only its part that way, and the figures that name no direction are of the mean.", "Branches are counted from the lowest at each wavevector.", "The phonons' mesh has 105 wavevectors, and a listed mode's share of the heat is that of all its equivalent wavevectors together. The modes nearest Γ also stand for the longer waves that the mesh misses, so their shares, and those of the lowest frequencies, depend on the mesh.", "Tunnelling between branches is in the conductivity, and is left out of the shares of the heat and of the medians.", "The grains' walls are taken to scatter every phonon. The values by axis within one grain have the bulk crystal's tunnelling.", "An element's sites are numbered in the order in which the structure lists them.", "The heat capacity and the diffusivity too are the vibrations' alone.", "Wavevectors q are in the reciprocal axes of the conventional cell.", "The remaining notes are on the crystal's structure and ground state.", "r²SCAN+U can choose the wrong magnetic order, or give one to a crystal that really has none.", "A U can give moments to a compound with one d electron that really has none, as it does the metal SrVO₃, and VO₂, whose ions really pair."], "values": {"conductivity_W_per_m_K": 3.2, "conductivity_by_axis_W_per_m_K": {"a": 1.6, "b": 4.6, "c": 3.2}, "isotopically_pure_conductivity_W_per_m_K": 3.2, "conductivity_in_100_nm_grains_W_per_m_K": 2.6, "conductivity_by_axis_within_one_100_nm_grain_W_per_m_K": {"a": 1.4, "b": 3.6, "c": 2.9}, "frequency_below_which_heat_is_carried_in_100_nm_grains_cm-1": {"50%": 86, "90%": 508}, "percent_of_heat_by_the_lowest_three_branches_in_100_nm_grains": 27, "lattice_thermal_diffusivity_mm2_per_s": 1.4, "isochoric_heat_capacity_MJ_per_m3_K": 2.22, "heat_carriers": {"median_free_path_nm": 9.5, "median_speed_km_per_s": 2.5, "median_lifetime_ps": 4.5, "percent_of_heat_capacity_that_carries_half_the_heat": 2.1}, "heat_carriers_along_the_best_direction": {"median_speed_km_per_s": 2.4, "median_lifetime_ps": 5.7, "percent_of_heat_capacity_that_carries_half_the_heat": 0.68}, "heat_carriers_along_the_worst_direction": {"median_speed_km_per_s": 1.7, "median_lifetime_ps": 5.4, "percent_of_heat_capacity_that_carries_half_the_heat": 0.66}, "frequency_below_which_heat_is_carried_cm-1": {"50%": 70, "90%": 490}, "percent_of_heat_by_frequency_cm-1": {"0 to 100": 65, "100 to 200": 8, "200 to 300": 5, "300 to 400": 7, "400 to 500": 7, "500 to 600": 5, "over 600": 4}, "percent_of_heat_by_branch": {"1": 11, "2": 14, "3": 8, "4": 7, "5": 7, "6": 6, "7 to 132": 46}, "modes_that_carry_the_most_heat": [{"branch": 5, "at": "q = (0, 1/5, 0)", "equivalent_wavevectors": 2, "frequency_cm-1": 46, "speed_km_per_s": 6.4, "lifetime_ps": 21, "percent_of_heat": 5.0}, {"branch": 6, "at": "q = (1/3, 1/5, 0)", "equivalent_wavevectors": 4, "frequency_cm-1": 63, "speed_km_per_s": 5.2, "lifetime_ps": 8.3, "percent_of_heat": 3.9}, {"branch": 1, "at": "q = (0, 1/5, 0)", "equivalent_wavevectors": 2, "frequency_cm-1": 17, "speed_km_per_s": 2.6, "lifetime_ps": 82, "percent_of_heat": 3.2}, {"branch": 2, "at": "q = (0, 1/5, 0)", "equivalent_wavevectors": 2, "frequency_cm-1": 21, "speed_km_per_s": 3.3, "lifetime_ps": 49, "percent_of_heat": 3.1}, {"branch": 2, "at": "q = (0, 0, 1/7)", "equivalent_wavevectors": 2, "frequency_cm-1": 25, "speed_km_per_s": 2.6, "lifetime_ps": 42, "percent_of_heat": 2.7}, {"branch": 2, "at": "q = (1/3, 0, 1/7)", "equivalent_wavevectors": 4, "frequency_cm-1": 43, "speed_km_per_s": 3.1, "lifetime_ps": 14, "percent_of_heat": 2.3}, {"branch": 3, "at": "q = (1/3, 0, 0)", "equivalent_wavevectors": 2, "frequency_cm-1": 35, "speed_km_per_s": 3.4, "lifetime_ps": 18, "percent_of_heat": 2.2}, {"branch": 2, "at": "q = (0, 1/5, 1/7)", "equivalent_wavevectors": 4, "frequency_cm-1": 44, "speed_km_per_s": 3.2, "lifetime_ps": 11, "percent_of_heat": 1.8}], "heat_capacity_weighted_anharmonic_linewidth_percent_of_frequency": 2.0, "cubic_forces_at_classical_thermal_displacements_percent_of_harmonic": 16, "four_phonon_percent_of_heat_carrying_phonons_scattering": 10, "tunnelling_percent_of_conductivity": 13}, "structure": {"cell": {"a": 10.928, "b": 10.469, "c": 5.28}, "sites": [["Sr", "4c", 0.0726, 0.25, 0.2201], ["V", "4c", 0.2929, 0.25, 0.7257], ["V", "8d", 0.1897, 0.5178, 0.7308], ["O", "4c", 0.4414, 0.25, 0.7173], ["O", "8d", 0.0457, 0.5518, 0.7413], ["O", "8d", 0.2272, 0.1201, 0.4919], ["O", "8d", 0.2314, 0.1203, 0.9649]], "relaxed_in": "r²SCAN+U (U = 1 eV on V)", "starting_structure": "a calculated one from the Materials Project"}, "ground_state": {"method": "r²SCAN+U", "program": "dft", "energy_above_hull_meV_per_atom": 10, "magnetic_order": "antiferromagnetic"}, "notes_on_the_results": {"notes": ["The conductivity would be 11% higher without four-phonon scattering, and 1% lower in the relaxation-time approximation.", "Our own correction for the longest sound waves, which phono3py's mesh samples poorly, gives 8% of the conductivity.", "Tunnelling isn't calculated again for the mean values without four-phonon scattering, with one isotope of each element and in grains, but is held at 0.42 W/(m K).", "By the fitted force constants, the lowest optical mode at Γ is 40 cm⁻¹, moving the atoms mostly along c, with 39% of its kinetic energy on V (24% on V2 and 16% on V1), 36% on Sr and 25% on O; and the lowest mode of the waves that double the cell, at q = (1/2, 0, 0), is 23 cm⁻¹, moving the atoms mostly along c, with 42% of its kinetic energy on V (26% on V2 and 16% on V1), 30% on O and 28% on Sr. Under 40 cm⁻¹ the fit can be off by tens of cm⁻¹, and can hide a weak instability.", "A separate calculation of its harmonic spectrum, by frozen waves, found no imaginary mode at its own wavevectors."]}, "run_times": {"this_property": ["Drawing of randomly displaced supercells: 3 s on 4 vCPUs (AMD EPYC).", "r²SCAN+U single point, 40 runs (spin-polarised): from 24 s (132 atoms, 1 k-point) to 5.1 min (220 atoms, 4 k-points) on 16 vCPUs (AMD EPYC), summing to 69 min.", "PBEsol+U single point, 3 runs (44 atoms, spin-polarised): from 17 s (24 k-points) to 43 s (72 k-points) on 16 vCPUs (AMD EPYC), summing to 80 s.", "PBEsol+U search for the lowest filling of the orbitals (44 atoms, 4 k-points, spin-polarised, light settings): 23 s on 4 vCPUs (AMD EPYC).", "PBEsol+U relaxation (44 atoms, 24 k-points, spin-polarised, 7 steps): 48 s on 16 vCPUs (AMD EPYC).", "PBEsol+U single point with band energies, 3 runs (44 atoms, 72 k-points, spin-polarised): from 39 s (bands at 10 k-points) to 80 s (bands at 70 k-points) on 16 vCPUs (AMD EPYC), summing to 3.2 min.", "PBEsol+U DFPT permittivity and Born charges with their ground state (44 atoms, 24 k-points, 96-point k-mesh for the field's response in a reduced basis, spin-polarised): 10 min on 32 vCPUs (AMD EPYC).", "phono3py and FourPhonon, phonon Boltzmann transport with three-phonon scattering and randomly sampled four-phonon processes, after a fit of force constants to given forces (44 atoms, 105 three-phonon q-points): 9.8 min on 16 vCPUs (AMD EPYC).", "Together these used 28 vCPU-hours."]}}